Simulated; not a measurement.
{"formula": "Cs2KBi2Br9", "space_group": "P-3m1", "property": "Bader charges", "method": {"name": "r²SCAN+rVV10, with Bader's analysis of the density", "program": "our DFT code", "known_error": "In our tests on over 100 crystals, our DFT code's and VASP's mean charges of an element differed by 0.01 e in the median, and by about 0.3 e at most, in perchlorates, where our DFT code's match a calculation with all the electrons."}, "notes": ["Sites are numbered by element in the order of the structure's list, and are given only where an element's atoms differ by 0.05 e or more.", "A Bader charge is not an oxidation state: in a salt it's usually smaller, and in an alloy it also counts how the atoms share the space.", "Our own script averages the atoms' charges, and gives any maximum of the density on a bond between two like atoms of a non-metal or metalloid to those atoms.", "The values leave out spin–orbit coupling.", "The remaining notes are on the crystal's structure and ground state.", "Without spin–orbit coupling, the gap in r²SCAN+rVV10 of a compound of Pb, Bi or Po can be far wider than the real one, as it is in PbTe and Bi₂Te₃.", "With spin–orbit coupling a gap in r²SCAN+rVV10 is usually too narrow, so it needn't be nearer the real one than the gap without."], "structure": {"cell": {"a": 7.851, "c": 9.796}, "sites": [["Cs", "2d", "1/3", "2/3", 0.3365], ["K", "1a", 0, 0, 0], ["Bi", "2d", "1/3", "2/3", 0.8068], ["Br", "3e", 0.5, 0, 0], ["Br", "6i", 0.1621, 0.8379, 0.6611]], "relaxed_in": "r²SCAN+rVV10", "starting_structure": "a calculated one, made by putting other elements into a structure from the Materials Project or the Crystallography Open Database and relaxing it with the learned potential PET-OMat"}, "values": {"mean_charges_e": {"Cs": 0.87, "K": 0.91, "Bi": 1.48, "Br": -0.62}, "charges_of_unlike_sites_e": {"Br1": -0.68, "Br2": -0.6}, "mean_basin_volumes_Å3": {"Cs": 40.4, "K": 27.6, "Bi": 21.4, "Br": 41.1}}, "ground_state": {"method": "r²SCAN+rVV10", "program": "our DFT code", "energy_above_hull_meV_per_atom": 28, "magnetic_order": "none"}, "run_times": {"this_property": ["Our DFT code, r²SCAN+rVV10 single point with Bader charges (14 atoms, 100 k-points): 39 s on 4 vCPUs (Intel Xeon)."]}}